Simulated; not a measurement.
{"formula": "CuNiFeTe3", "space_group": "P2_1/m", "property": "magnetic ground state among collinear orders", "method": {"name": "r²SCAN+rVV10", "program": "dft", "known_error": "On metals of V to Ni other than oxides and halides in our tests, it told rightly whether a magnet has a net moment or is an antiferromagnet in 82 of 96, made strong magnets' net moments 14% too large on average, and gave moments to 13 of 22 that have no magnetic order. Its competing phases and elements may have used any of our builds. Put on one zero, their energies agreed within 0.13 meV per atom in nine of ten, but about one magnetic run in fifty ended in another state."}, "notes": ["The moments are spins alone, and a site's is that within a sphere whose radius is about 0.4 of its atom's shortest bond.", "A label such as Te1 counts that element's sites, in the structure's order.", "The values with spin–orbit coupling rest on a further run, with no atom moved and the spins started along c. All the others leave it out.", "Plain r²SCAN's moments in the antiferromagnetic metals that we tested were about right where the measured ones are large, but 1 to 2 μB too high where those are about 2 μB or less. Plain r²SCAN also gives moments, small or large, to many metals that have no magnetic order."], "caution": "Some of these results are doubtful; see the notes after them.", "values": {"magnetic_order": "antiferromagnetic", "kind_of_order_is_decided_in_this_method": true, "net_moment_μB_per_formula_unit": 0.0, "site_moments_μB": {"Ni": [0.25, -0.25], "Fe": [3.22, -3.22], "Te1": [0.04, -0.04], "Te2": [0.03, -0.03]}, "with_spin_orbit": {"sizes_of_spin_moments_μB": {"Ni": 0.25, "Fe": 3.22}}, "without_it_on_the_same_k_points": {"sizes_of_spin_moments_μB": {"Ni": 0.25, "Fe": 3.22}}, "list_of_orders": [{"order": "parallel spins", "energy_meV_per_magnetic_atom": 0}, {"order": "spins opposed in none of the Fe–Fe pairs at 3.71 Å, none at 4.63 Å, all at 6.72 Å, none at 6.98 Å, none at 7.42 Å and none at 7.43 Å", "energy_meV_per_magnetic_atom": 1.1}, {"order": "the ground state's order (spins opposed in all of the Fe–Fe pairs at 3.71 Å, half at 4.63 Å, half at 6.72 Å, half at 6.98 Å, none at 7.42 Å and all at 7.43 Å)", "energy_meV_per_magnetic_atom": 4.7}, {"order": "spins opposed in none of the Fe–Fe pairs at 3.71 Å, none at 4.63 Å, all at 6.72 Å, all at 6.98 Å, none at 7.42 Å and all at 7.43 Å", "energy_meV_per_magnetic_atom": 5.6}]}, "structure": {"cell": {"a": 7.392, "b": 3.741, "c": 10.015, "beta": 105.79}, "sites": [["Cu", "2e", 0.0974, 0.25, 0.0809], ["Ni", "2e", 0.5404, 0.25, 0.427], ["Fe", "2e", 0.6946, 0.25, 0.6973], ["Te", "2e", 0.0636, 0.25, 0.8164], ["Te", "2e", 0.2309, 0.25, 0.493], ["Te", "2e", 0.456, 0.25, 0.1695]], "relaxed_in": "r²SCAN+rVV10", "starting_structure": "a calculated one from the Open Quantum Materials Database"}, "ground_state": {"method": "r²SCAN+rVV10", "program": "dft", "energy_above_hull_meV_per_atom": 43}, "notes_on_the_results": {"notes": ["By their coarse meshes of k-points, the list's energies can be several meV off.", "Spins are opposed in all of the Fe–Fe pairs at 3.74 Å and in half at 4.61 Å. The spins form alternating (110) layers, 3.3 Å apart.", "This is the lowest state found from 23 collinear starts. The list's distances and energies, per Fe, are from rougher runs with fewer k-points, on the structure relaxed from parallel spins. With the two compared states relaxed and with the full k-points, this state lies 6.7 meV per Fe below parallel spins. The list leaves out further states, from +12.4 up.", "By our own fit to the orders' energies, the couplings compete. So a non-collinear order, which this search leaves out, may be lower on the undistorted crystal, although this order's distortion can make up for that.", "In its magnetic order, a distortion strains the crystal by up to 0.7% and shifts atoms by up to 0.03 Å, which is averaged out in the structure that is given."]}}